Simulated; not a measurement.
{"formula": "TiRhIrGe", "space_group": "I-4m2", "property": "Bader charges", "method": {"name": "r²SCAN, with Bader's analysis of the density", "program": "our DFT code", "known_error": "In our tests on over 100 crystals, our DFT code's and VASP's mean charges of an element differed by 0.01 e in the median, and by about 0.3 e at most, in perchlorates, where our DFT code's match a calculation with all the electrons."}, "notes": ["A Bader charge is not an oxidation state: in a salt it's usually smaller, and in an alloy it also counts how the atoms share the space.", "Our own script averages the atoms' charges, and gives any maximum of the density on a bond between two like atoms of a non-metal or metalloid to those atoms.", "Electrons between the atoms, as in an electride, count as an atom's unless the density has a maximum there.", "The values leave out spin–orbit coupling."], "values": {"mean_charges_e": {"Ti": 1.53, "Rh": -0.61, "Ir": -1.1, "Ge": 0.18}, "mean_basin_volumes_Å3": {"Ti": 8.8, "Rh": 15.9, "Ir": 18.8, "Ge": 13.3}}, "structure": {"cell": {"a": 3.969, "c": 7.226}, "sites": [["Ti", "2a", 0, 0, 0], ["Rh", "2c", 0, 0.5, 0.25], ["Ir", "2d", 0, 0.5, 0.75], ["Ge", "2b", 0, 0, 0.5]], "relaxed_in": "r²SCAN", "starting_structure": "a calculated one from the Alexandria database"}, "ground_state": {"method": "r²SCAN", "program": "our DFT code", "energy_above_hull_meV_per_atom": 20, "magnetic_order": "none"}, "run_times": {"this_property": ["Our DFT code, r²SCAN single point with Bader charges (4 atoms, 3,888 k-points): 35 s on 4 vCPUs (AMD EPYC)."]}}